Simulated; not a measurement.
{"formula": "RhO(PO4)", "space_group": "C2/c", "property": "magnetic ground state among collinear orders", "method": {"name": "r²SCAN", "program": "dft", "known_error": "On oxides and halides that come out as metals without a U in our tests, it told rightly whether a magnet has a net moment or is an antiferromagnet in 25 of 44, and gave moments to 32 of 38 that have no magnetic order. Its competing phases and elements may have used any of our builds. Put on one zero, their energies agreed within 0.13 meV per atom in nine of ten, but about one magnetic run in fifty ended in another state."}, "notes": ["The moments are spins alone, and a site's is that within a sphere whose radius is about 0.4 of its atom's shortest bond. That holds only a third to three quarters of a 4d or 5d ion's spin.", "A label such as O1 counts that element's sites, in the structure's order.", "Without a U, r²SCAN can turn an insulating oxide or halide with moments into a metal.", "r²SCAN can give a metal moments that are too large, or that the real one lacks, and can choose the wrong order."], "caution": "Some of these results are doubtful; see the notes after them.", "structure": {"cell": {"a": 6.506, "b": 8.069, "c": 6.95, "beta": 115.47}, "sites": [["Rh", "4a", 0, 0, 0], ["P", "4e", 0, 0.3228, 0.25], ["O", "4e", 0, 0.9196, 0.25], ["O", "8f", 0.1136, 0.2166, 0.1386], ["O", "8f", 0.1809, 0.4347, 0.4155]], "relaxed_in": "r²SCAN", "starting_structure": "a calculated one from the Open Quantum Materials Database"}, "values": {"magnetic_order": "ferromagnetic", "kind_of_order_is_decided_in_this_method": true, "net_moment_μB_per_formula_unit": 1.3, "magnetisation_T": 0.18, "site_moments_μB": {"Rh": 0.5, "O1": 0.3, "O2": 0.05, "O3": 0.08}, "spin_polarisation_at_fermi_level_percent": -59, "list_of_orders": [{"order": "parallel spins", "energy_meV_per_magnetic_atom": 0}, {"order": "spins opposed in none of the Rh–Rh pairs at 3.48 Å, half at 5.18 Å and none at 5.91 Å", "energy_meV_per_magnetic_atom": 6.9}, {"order": "spins opposed in none of the Rh–Rh pairs at 3.48 Å, all at 5.18 Å and none at 5.91 Å", "energy_meV_per_magnetic_atom": 16.1}, {"order": "spins opposed in none of the Rh–Rh pairs at 3.48 Å, half at 5.18 Å and all at 5.91 Å", "energy_meV_per_magnetic_atom": 18.0}, {"order": "spins opposed in all of the Rh–Rh pairs at 3.48 Å, half at 5.18 Å and none at 5.91 Å", "energy_meV_per_magnetic_atom": 47}]}, "ground_state": {"method": "r²SCAN", "program": "dft", "energy_above_hull_meV_per_atom": 91}, "notes_on_the_results": {"notes": ["By their coarse meshes of k-points, the list's energies can be several meV off.", "The polarisation is averaged over about 0.1 eV, and is negative since it favours the minority spin.", "This is the lowest state found from 11 collinear starts. The list's distances and energies, per Rh, are from rougher runs with fewer k-points, on the structure relaxed from parallel spins. With the two compared states relaxed and with the full k-points, the best other state of short period (spins opposed in none of the pairs at 3.48 Å, half at 5.18 Å and all at 5.91 Å) lies 14.9 meV per Rh higher. An order that turns over less often, as with two layers up and two down, or unevenly, as with one spin in four, lies closer to parallel spins, at +6.8 meV per Rh with the full k-points, but isn't counted as the best other state. The list leaves out further states, from +40 up.", "The ground state leaves out spin–orbit coupling, which is strong on Rh, and can change or remove the moments, and with them the order and any gap."]}}